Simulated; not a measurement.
{"formula": "Zr3FeC", "space_group": "Cmcm", "property": "magnetocrystalline anisotropy and orbital moments", "method": {"name": "r²SCAN with spin–orbit coupling, in the projected form, by second variation, summed by tetrahedra", "program": "dft", "known_error": "On 20 ferromagnetic metals in our tests, given their measured structures and orders, it had the measured easy direction for 16 and the anisotropy constant within a factor of two for 10, but another order can reverse its sign. r²SCAN has no unique form for spins that can tilt. On 60 random magnets with small cells, in the DFT code but with smearing, older PAW data and coarser k-meshes, the spin–orbit part in its multicollinear form, which we trust less, differed from the projected form's by a median of 21%, and had the other sign for 6. In the projected form, second variation came within 10% of self-consistent runs for 56 of the 58 of those that had both."}, "notes": ["The anisotropy is for 0 K, and includes the dipolar energy. We haven't tested the orbital moments against measurements.", "An element's sites are numbered as they come in the structure.", "The remaining notes are on the crystal's structure and ground state.", "r²SCAN puts the magnetic metals Cr, Fe and Co too low in energy beside many of their compounds, so one that has been made can seem unstable, most of all where that element is among its competing phases.", "r²SCAN can give a metal moments that are too large, or that the real one lacks, and can choose the wrong order."], "values": {"anisotropy_constant_MJ_per_m3": 0.38, "anisotropy_energy_meV_per_magnetic_atom": 0.21, "easy_axis": "c", "direction_is_clear_of_the_k_point_error": true, "orbital_moments_μB": {"spins along c": {"Zr1": -0.012, "Zr2": -0.003, "Fe": 0.049}, "spins along a": {"Zr1": -0.008, "Zr2": 0.002, "Fe": 0.052}}}, "structure": {"cell": {"a": 3.334, "b": 11.626, "c": 8.889}, "sites": [["Zr", "4c", 0, 0.0597, 0.25], ["Zr", "8f", 0, 0.3697, 0.0577], ["Fe", "4c", 0, 0.7427, 0.25], ["C", "4a", 0, 0, 0]], "relaxed_in": "r²SCAN", "starting_structure": "a calculated one from the Open Quantum Materials Database"}, "ground_state": {"method": "r²SCAN", "program": "dft", "energy_above_hull_meV_per_atom": 115, "magnetic_order": "antiferromagnetic"}, "notes_on_the_results": {"notes": ["In the calculated order, spins are parallel out to 3.33 Å, and opposed in all of the Fe–Fe pairs at 4.75 Å and in none at 6.05 Å. The real crystal's pattern can be another.", "Spin–orbit coupling is added to the collinear state by second variation. In r²SCAN the spin moments within atomic spheres are Zr1 ±0.17, Zr2 ±0.04, Fe ±2.57 μB.", "The easiest direction is c. Spins along a cost 0.205 meV per magnetic atom more, and along b, the hardest, 0.208. The barrier between the first two is K = 0.382 MJ/m³, to within about 0.043 from the k-points and how they are summed.", "In meV per magnetic atom, the energy along a less that along c is made of +0.241 from spin–orbit coupling in second variation with smearing, −0.008 from removing the smearing and −0.028 from the dipolar fields between the atoms (without a sample's shape). Half the change in each element's spin–orbit energy is Zr +0.071, Fe +0.162, C +0.000. That splits what two elements cause together equally between them, and would add up to the first part if second order were exact.", "Orbital moments are means over a site's atoms, projected on orthogonalised (Löwdin) atomic orbitals, in second variation, and positive where parallel to the atom's spin.", "The dipolar part is summed over the spin density of the run without spin–orbit coupling. It leaves out each atom's field on itself, taking an atom to be all the points that lie nearest to it. With touching spheres as the atoms, it would be −0.029 meV per magnetic atom, in place of −0.028.", "In its projected form, r²SCAN sees the spin density only along the direction that is being tested, so a tilt of the spins away from that direction has no exchange field.", "The finest k-mesh has 2,592 points. The directions' energies are summed on it by tetrahedra, which have no smearing but converge more slowly with the k-mesh. The density, the spin and orbital moments and the elements' shares have a Gaussian smearing of 0.1 eV. The PAW data and the cutoff, of 561 eV, are the defaults of the DFT code."]}, "run_times": {"this_property": ["r²SCAN single point (10 atoms, 324 k-points, spin-polarised): 71 s on 8 vCPUs (Intel Xeon).", "NumPy and SciPy, dipolar sum over the spin density: 5 s on 8 vCPUs (Intel Xeon).", "r²SCAN single point with force-theorem magnetic anisotropy, continued from the converged state (10 atoms, 324 k-points, 2,592-point k-mesh for the non-self-consistent bands, spin-polarised): 10 min on 8 vCPUs (Intel Xeon).", "Together these used 91 vCPU-minutes."]}}